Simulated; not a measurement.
{"material": "amorphous BTmO₃ on GaN", "family": "amorphous insulators on GaN and silicon carbide", "design": {"channel": "GaN", "host": "B", "guest": "Tm", "share": 0.5, "nitrogen": 0}, "what": "one periodic stack of amorphous BTmO₃ and GaN(0001), with two interfaces", "formula": "Ga120Tm24B24H18N120O81", "method": "Quenched from the melt with the learned potential PET-MAD, and partly relaxed in r²SCAN (our DFT code) with the channel's inner planes held. The barriers use this stack's line-up, HSE06 edges for the channel, and dielectric-dependent PBE0 edges for the vibrating glass. The channel is two mirrored halves, whose backs are capped with hydrogen and face each other across a gap.", "check_against_measurements": {"summary": "Barriers for holes were compared with 18 photoemission values from three groups, mostly of simple oxides on GaN. A change of insulator within one group's values was 0.63 eV off, against 1.03 eV for predicting no change, but among the metal oxides alone it was hardly better than predicting no change. Barriers for electrons failed the same check (1.6 eV off, no better than no change), and oxynitrides, the interface's own dipole and the other properties are unchecked.", "properties": {"barrier for holes": {"bar": "missed, with an error in a change of 0.63 eV, where 0.5 was allowed and predicting no change gives 1.03", "least_change_taken_as_resolved": "0.65 eV"}}, "failed": {"barrier for electrons": "an error in a change of 1.63 eV, against a bar of 0.50 and 1.60 for predicting no change"}}, "known_limit": "Against 12 measured cases on GaN and SiC, ten of this method's conduction edges were within about 0.8 eV, as often high as low. MgO's was about 3 eV too low, and that of an oxide of Al and Ti 1.5 eV too high. So a change in the barrier for electrons between insulators was no better than predicting none. Where our DFT code holds a lanthanide's 4f shell in the core, it uses pslibrary's PAW files with an added f projector. That projector was set by agreement with VASP, so a repeat in VASP isn't wholly independent.", "caveats": ["The learned potential treated Tm as Lu. DFT has Tm with its 4f shell in the core, so the edges leave out any 4f levels.", "By our own rule, a cell is partly crystallised if its cations' strongest Bragg peak is over half a perfect crystal's. Glassy ones have 0.15 to 0.4 of it, and some lie between.", "The hybrid's gaps of these glasses can miss those of real films by about 2 eV either way. Silica's is 9.9 eV against a measured 8.9 (Afanas'ev and Stesmans, 2000), and MgO's barriers on GaN are 2.3 eV for holes and 0.1 for electrons, against a measured 1.2 and 2.8 (Supardan and colleagues, 2019)."], "quench_ps": 13.8, "partly_crystallised": false, "strongest_bragg_peak_of_the_cations": 0.199, "barriers_ev": {"electrons": 2.338, "holes": 1.96}, "r2scan_gap_at_one_k_point_ev": 2.312, "largest_force_left_ev_angstrom": 0.335, "structure_from_learned_potential": {"lattice_angstrom": [[9.567, 5.524, 0.0], [-9.567, 5.524, 0.0], [0.0, 0.0, 46.316]], "sites_fractional": [["Ga", 0.0017, 0.5009, 0.605], ["Ga", 0.1634, 0.8361, 0.6054], ["Ga", 0.9978, 0.0035, 0.6062], ["Ga", 0.1588, 0.332, 0.6069], ["Ga", 0.3368, 0.6644, 0.6078], ["Ga", 0.3322, 0.1728, 0.6068], ["Ga", 0.4959, 0.499, 0.6072], ["Ga", 0.6645, 0.8349, 0.5982], ["Ga", 0.4939, 0.9988, 0.6063], ["Ga", 0.6593, 0.3274, 0.6049], ["Ga", 0.8371, 0.6686, 0.6038], ["Ga", 0.8265, 0.1682, 0.6052], ["N", 0.1716, 0.6711, 0.5933], ["N", 0.3285, 0.0023, 0.5922], ["N", 0.1617, 0.1691, 0.5919], ["N", 0.3289, 0.4954, 0.5926], ["N", 0.4961, 0.831, 0.5913], ["N", 0.4986, 0.3382, 0.5915], ["N", 0.6663, 0.6665, 0.5924], ["N", 0.831, 0.0019, 0.5914], ["N", 0.6604, 0.1637, 0.5906], ["N", 0.8319, 0.4984, 0.5923], ["N", 0.9973, 0.8369, 0.5909], ["N", 0.995, 0.3323, 0.5911], ["Ga", 0.168, 0.6677, 0.5503], ["Ga", 0.3328, 0.0009, 0.5502], ["Ga", 0.1666, 0.1676, 0.5502], ["Ga", 0.3323, 0.4987, 0.5504], ["Ga", 0.4973, 0.8332, 0.549], ["Ga", 0.4993, 0.3336, 0.5498], ["Ga", 0.6662, 0.6646, 0.5491], ["Ga", 0.8353, 0.0022, 0.5489], ["Ga", 0.6659, 0.1662, 0.5494], ["Ga", 0.8331, 0.4987, 0.5498], ["Ga", 0.0003, 0.8346, 0.5493], ["Ga", 0.9999, 0.3331, 0.5496], ["N", 0.0, 0.5, 0.5359], ["N", 0.1667, 0.8333, 0.5359], ["N", 0.0, 0.0, 0.5359], ["N", 0.1667, 0.3333, 0.5359], ["N", 0.3333, 0.6667, 0.5359], ["N", 0.3333, 0.1667, 0.5359], ["N", 0.5, 0.5, 0.5359], ["N", 0.6667, 0.8333, 0.5359], ["N", 0.5, 0.0, 0.5359], ["N", 0.6667, 0.3333, 0.5359], ["N", 0.8333, 0.6667, 0.5359], ["N", 0.8333, 0.1667, 0.5359], ["Ga", 0.0, 0.5, 0.4936], ["Ga", 0.1667, 0.8333, 0.4936], ["Ga", 0.0, 0.0, 0.4936], ["Ga", 0.1667, 0.3333, 0.4936], ["Ga", 0.3333, 0.6667, 0.4936], ["Ga", 0.3333, 0.1667, 0.4936], ["Ga", 0.5, 0.5, 0.4936], ["Ga", 0.6667, 0.8333, 0.4936], ["Ga", 0.5, 0.0, 0.4936], ["Ga", 0.6667, 0.3333, 0.4936], ["Ga", 0.8333, 0.6667, 0.4936], ["Ga", 0.8333, 0.1667, 0.4936], ["N", 0.1667, 0.6667, 0.4798], ["N", 0.3333, 1.0, 0.4798], ["N", 0.1667, 0.1667, 0.4798], ["N", 0.3333, 0.5, 0.4798], ["N", 0.5, 0.8333, 0.4798], ["N", 0.5, 0.3333, 0.4798], ["N", 0.6667, 0.6667, 0.4798], ["N", 0.8333, 1.0, 0.4798], ["N", 0.6667, 0.1667, 0.4798], ["N", 0.8333, 0.5, 0.4798], ["N", 0.0, 0.8333, 0.4798], ["N", 1.0, 0.3333, 0.4798], ["Ga", 0.1667, 0.6667, 0.4376], ["Ga", 0.3333, 1.0, 0.4376], ["Ga", 0.1667, 0.1667, 0.4376], ["Ga", 0.3333, 0.5, 0.4376], ["Ga", 0.5, 0.8333, 0.4376], ["Ga", 0.5, 0.3333, 0.4376], ["Ga", 0.6667, 0.6667, 0.4376], ["Ga", 0.8333, 1.0, 0.4376], ["Ga", 0.6667, 0.1667, 0.4376], ["Ga", 0.8333, 0.5, 0.4376], ["Ga", 0.0, 0.8333, 0.4376], ["Ga", 1.0, 0.3333, 0.4376], ["N", 0.0, 0.5, 0.4237], ["N", 0.1667, 0.8333, 0.4237], ["N", 0.0, 0.0, 0.4237], ["N", 0.1667, 0.3333, 0.4237], ["N", 0.3333, 0.6667, 0.4237], ["N", 0.3333, 0.1667, 0.4237], ["N", 0.5, 0.5, 0.4237], ["N", 0.6667, 0.8333, 0.4237], ["N", 0.5, 0.0, 0.4237], ["N", 0.6667, 0.3333, 0.4237], ["N", 0.8333, 0.6667, 0.4237], ["N", 0.8333, 0.1667, 0.4237], ["Ga", 0.0, 0.5, 0.3815], ["Ga", 0.1667, 0.8333, 0.3815], ["Ga", 0.0, 0.0, 0.3815], ["Ga", 0.1667, 0.3333, 0.3815], ["Ga", 0.3333, 0.6667, 0.3815], ["Ga", 0.3333, 0.1667, 0.3815], ["Ga", 0.5, 0.5, 0.3815], ["Ga", 0.6667, 0.8333, 0.3815], ["Ga", 0.5, 0.0, 0.3815], ["Ga", 0.6667, 0.3333, 0.3815], ["Ga", 0.8333, 0.6667, 0.3815], ["Ga", 0.8333, 0.1667, 0.3815], ["N", 0.1667, 0.6667, 0.3677], ["N", 0.3333, 1.0, 0.3677], ["N", 0.1667, 0.1667, 0.3677], ["N", 0.3333, 0.5, 0.3677], ["N", 0.5, 0.8333, 0.3677], ["N", 0.5, 0.3333, 0.3677], ["N", 0.6667, 0.6667, 0.3677], ["N", 0.8333, 1.0, 0.3677], ["N", 0.6667, 0.1667, 0.3677], ["N", 0.8333, 0.5, 0.3677], ["N", 0.0, 0.8333, 0.3677], ["N", 1.0, 0.3333, 0.3677], ["H", 0.3333, 1.0, 0.3456], ["H", 0.1667, 0.1667, 0.3456], ["H", 0.3333, 0.5, 0.3456], ["H", 0.5, 0.8333, 0.3456], ["H", 0.6667, 0.6667, 0.3456], ["H", 0.6667, 0.1667, 0.3456], ["H", 0.8333, 0.5, 0.3456], ["H", 0.0, 0.8333, 0.3456], ["H", 1.0, 0.3333, 0.3456], ["Ga", 0.0045, 0.5003, 0.0007], ["Ga", 0.1683, 0.8318, 0.9951], ["Ga", 0.005, 0.0025, 0.9993], ["Ga", 0.1667, 0.3375, 0.0013], ["Ga", 0.3321, 0.6639, 0.0017], ["Ga", 0.3286, 0.1615, 0.0018], ["Ga", 0.4992, 0.494, 0.0004], ["Ga", 0.6684, 0.8277, 0.001], ["Ga", 0.4997, 0.9964, 0.9995], ["Ga", 0.6635, 0.3333, 0.0013], ["Ga", 0.8328, 0.6701, 0.0002], ["Ga", 0.8373, 0.165, 1.0], ["N", 0.1673, 0.6694, 0.0142], ["N", 0.3318, 0.9944, 0.0132], ["N", 0.1659, 0.1708, 0.0144], ["N", 0.337, 0.5002, 0.0146], ["N", 0.5021, 0.8311, 0.0134], ["N", 0.4962, 0.3272, 0.0152], ["N", 0.6646, 0.6596, 0.0149], ["N", 0.8353, 0.9969, 0.0135], ["N", 0.6683, 0.1661, 0.0125], ["N", 0.8348, 0.5011, 0.0121], ["N", 0.0037, 0.8336, 0.0126], ["N", 0.9989, 0.3333, 0.0149], ["Ga", 0.1667, 0.6682, 0.0559], ["Ga", 0.3323, 0.9979, 0.0555], ["Ga", 0.1663, 0.1673, 0.0563], ["Ga", 0.3342, 0.5001, 0.0564], ["Ga", 0.5004, 0.8331, 0.0559], ["Ga", 0.4992, 0.3326, 0.0567], ["Ga", 0.6663, 0.6654, 0.0565], ["Ga", 0.8342, 0.9997, 0.0558], ["Ga", 0.667, 0.1663, 0.0556], ["Ga", 0.8341, 0.5007, 0.0556], ["Ga", 0.0017, 0.8337, 0.0551], ["Ga", 0.9999, 0.3334, 0.0565], ["N", 0.0, 0.5, 0.0699], ["N", 0.1667, 0.8333, 0.0699], ["N", 0.0, 0.0, 0.0699], ["N", 0.1667, 0.3333, 0.0699], ["N", 0.3333, 0.6667, 0.0699], ["N", 0.3333, 0.1667, 0.0699], ["N", 0.5, 0.5, 0.0699], ["N", 0.6667, 0.8333, 0.0699], ["N", 0.5, 0.0, 0.0699], ["N", 0.6667, 0.3333, 0.0699], ["N", 0.8333, 0.6667, 0.0699], ["N", 0.8333, 0.1667, 0.0699], ["Ga", 0.0, 0.5, 0.1122], ["Ga", 0.1667, 0.8333, 0.1122], ["Ga", 0.0, 0.0, 0.1122], ["Ga", 0.1667, 0.3333, 0.1122], ["Ga", 0.3333, 0.6667, 0.1122], ["Ga", 0.3333, 0.1667, 0.1122], ["Ga", 0.5, 0.5, 0.1122], ["Ga", 0.6667, 0.8333, 0.1122], ["Ga", 0.5, 0.0, 0.1122], ["Ga", 0.6667, 0.3333, 0.1122], ["Ga", 0.8333, 0.6667, 0.1122], ["Ga", 0.8333, 0.1667, 0.1122], ["N", 0.1667, 0.6667, 0.126], ["N", 0.3333, 1.0, 0.126], ["N", 0.1667, 0.1667, 0.126], ["N", 0.3333, 0.5, 0.126], ["N", 0.5, 0.8333, 0.126], ["N", 0.5, 0.3333, 0.126], ["N", 0.6667, 0.6667, 0.126], ["N", 0.8333, 1.0, 0.126], ["N", 0.6667, 0.1667, 0.126], ["N", 0.8333, 0.5, 0.126], ["N", 0.0, 0.8333, 0.126], ["N", 1.0, 0.3333, 0.126], ["Ga", 0.1667, 0.6667, 0.1682], ["Ga", 0.3333, 1.0, 0.1682], ["Ga", 0.1667, 0.1667, 0.1682], ["Ga", 0.3333, 0.5, 0.1682], ["Ga", 0.5, 0.8333, 0.1682], ["Ga", 0.5, 0.3333, 0.1682], ["Ga", 0.6667, 0.6667, 0.1682], ["Ga", 0.8333, 1.0, 0.1682], ["Ga", 0.6667, 0.1667, 0.1682], ["Ga", 0.8333, 0.5, 0.1682], ["Ga", 0.0, 0.8333, 0.1682], ["Ga", 1.0, 0.3333, 0.1682], ["N", 0.0, 0.5, 0.182], ["N", 0.1667, 0.8333, 0.182], ["N", 0.0, 0.0, 0.182], ["N", 0.1667, 0.3333, 0.182], ["N", 0.3333, 0.6667, 0.182], ["N", 0.3333, 0.1667, 0.182], ["N", 0.5, 0.5, 0.182], ["N", 0.6667, 0.8333, 0.182], ["N", 0.5, 0.0, 0.182], ["N", 0.6667, 0.3333, 0.182], ["N", 0.8333, 0.6667, 0.182], ["N", 0.8333, 0.1667, 0.182], ["Ga", 0.0, 0.5, 0.2243], ["Ga", 0.1667, 0.8333, 0.2243], ["Ga", 0.0, 0.0, 0.2243], ["Ga", 0.1667, 0.3333, 0.2243], ["Ga", 0.3333, 0.6667, 0.2243], ["Ga", 0.3333, 0.1667, 0.2243], ["Ga", 0.5, 0.5, 0.2243], ["Ga", 0.6667, 0.8333, 0.2243], ["Ga", 0.5, 0.0, 0.2243], ["Ga", 0.6667, 0.3333, 0.2243], ["Ga", 0.8333, 0.6667, 0.2243], ["Ga", 0.8333, 0.1667, 0.2243], ["N", 0.1667, 0.6667, 0.2381], ["N", 0.3333, 1.0, 0.2381], ["N", 0.1667, 0.1667, 0.2381], ["N", 0.3333, 0.5, 0.2381], ["N", 0.5, 0.8333, 0.2381], ["N", 0.5, 0.3333, 0.2381], ["N", 0.6667, 0.6667, 0.2381], ["N", 0.8333, 1.0, 0.2381], ["N", 0.6667, 0.1667, 0.2381], ["N", 0.8333, 0.5, 0.2381], ["N", 0.0, 0.8333, 0.2381], ["N", 1.0, 0.3333, 0.2381], ["H", 0.3333, 1.0, 0.2601], ["H", 0.1667, 0.1667, 0.2601], ["H", 0.3333, 0.5, 0.2601], ["H", 0.5, 0.8333, 0.2601], ["H", 0.6667, 0.6667, 0.2601], ["H", 0.6667, 0.1667, 0.2601], ["H", 0.8333, 0.5, 0.2601], ["H", 0.0, 0.8333, 0.2601], ["H", 1.0, 0.3333, 0.2601], ["O", 0.382, 0.6484, 0.6453], ["Tm", 0.0962, 0.8244, 0.7268], ["B", 0.3837, 0.9762, 0.7143], ["O", 0.9883, 0.0133, 0.6456], ["B", 0.987, 0.7684, 0.6579], ["B", 0.1754, 0.0755, 0.9483], ["O", 0.981, 0.8067, 0.6856], ["O", 0.8003, 0.9961, 0.7631], ["O", 0.4217, 0.0061, 0.9027], ["B", 0.5501, 0.559, 0.7881], ["Tm", 0.7143, 0.0691, 0.8029], ["O", 0.4506, 0.243, 0.7735], ["O", 0.4973, 0.9838, 0.9597], ["O", 0.3286, 0.6619, 0.7901], ["O", 0.6916, 0.0665, 0.8558], ["O", 0.0298, 0.6228, 0.8291], ["O", 0.6798, 0.2867, 0.8877], ["O", 0.8106, 0.1618, 0.6443], ["O", 0.8279, 0.6912, 0.9593], ["Tm", 0.9768, 0.0167, 0.8401], ["B", 0.7567, 0.7569, 0.9479], ["O", 0.1758, 0.3865, 0.9623], ["Tm", 0.199, 0.9312, 0.8964], ["B", 0.4552, 0.7202, 0.8027], ["O", 0.9856, 0.2083, 0.9142], ["O", 0.0134, 0.3804, 0.6869], ["O", 0.1161, 0.3396, 0.6466], ["Tm", 0.5746, 0.1587, 0.9312], ["Tm", 0.5193, 0.1079, 0.8589], ["O", 0.0173, 0.2237, 0.845], ["Tm", 0.6165, 0.3494, 0.8091], ["O", 0.0087, 0.9461, 0.7974], ["O", 0.7671, 0.9967, 0.6978], ["O", 0.0464, 0.0175, 0.9603], ["B", 0.046, 0.3493, 0.8322], ["O", 0.9138, 0.8491, 0.7406], ["Tm", 0.786, 0.8108, 0.7799], ["O", 0.748, 0.1286, 0.9191], ["O", 0.4936, 0.4561, 0.9611], ["O", 0.3016, 0.139, 0.9624], ["B", 0.4762, 0.6421, 0.718], ["O", 0.7918, 0.3679, 0.6909], ["Tm", 0.2314, 0.6577, 0.8331], ["Tm", 0.0331, 0.0861, 0.7484], ["B", 0.8716, 0.8269, 0.8995], ["O", 0.3028, 0.8976, 0.8506], ["O", 0.2159, 0.9307, 0.8068], ["B", 0.9186, 0.4979, 0.8344], ["O", 0.6307, 0.3361, 0.9613], ["O", 0.0786, 0.1073, 0.7041], ["O", 0.6951, 0.581, 0.7059], ["O", 0.5944, 0.7454, 0.7333], ["O", 0.8814, 0.1712, 0.9621], ["O", 0.8064, 0.27, 0.7798], ["O", 0.2984, 0.6397, 0.962], ["Tm", 0.6998, 0.4886, 0.6698], ["Tm", 0.176, 0.0452, 0.6704], ["O", 0.86, 0.8967, 0.8758], ["B", 0.2176, 0.9341, 0.8372], ["O", 0.9158, 0.4408, 0.9014], ["O", 0.5257, 0.0548, 0.7096], ["O", 0.4642, 0.7312, 0.8972], ["B", 0.174, 0.5824, 0.8976], ["B", 0.012, 0.5598, 0.7443], ["O", 0.1869, 0.543, 0.8712], ["O", 0.3566, 0.5521, 0.7305], ["O", 0.3175, 0.1953, 0.6445], ["B", 0.4645, 0.6123, 0.6599], ["Tm", 0.212, 0.3167, 0.9223], ["O", 0.1751, 0.708, 0.9044], ["O", 0.5281, 0.5413, 0.6473], ["B", 0.0584, 0.415, 0.6578], ["O", 0.9792, 0.8015, 0.9032], ["B", 0.1258, 0.9495, 0.7881], ["O", 0.3361, 0.8873, 0.7377], ["B", 0.934, 0.3149, 0.769], ["B", 0.373, 0.3056, 0.7712], ["O", 0.176, 0.5034, 0.9209], ["B", 0.786, 0.4206, 0.8971], ["Tm", 0.8663, 0.2401, 0.8799], ["O", 0.5049, 0.6596, 0.688], ["O", 0.1663, 0.8146, 0.9546], ["Tm", 0.9744, 0.6382, 0.9322], ["O", 0.4206, 0.4404, 0.7852], ["O", 0.0129, 0.2517, 0.7699], ["O", 0.7842, 0.4636, 0.8366], ["O", 0.7757, 0.916, 0.8211], ["O", 0.1145, 0.8367, 0.6444], ["O", 0.7579, 0.5226, 0.9038], ["O", 0.4921, 0.2875, 0.8478], ["B", 0.4637, 0.6105, 0.8892], ["O", 0.1871, 0.098, 0.9181], ["O", 0.4891, 0.3114, 0.9221], ["Tm", 0.6356, 0.1419, 0.668], ["O", 0.0187, 0.4471, 0.7556], ["O", 0.862, 0.6694, 0.6447], ["O", 0.0392, 0.5115, 0.9608], ["O", 0.2471, 0.2618, 0.7597], ["O", 0.5547, 0.1308, 0.8131], ["O", 0.028, 0.5042, 0.6443], ["Tm", 0.5567, 0.4319, 0.8824], ["Tm", 0.4041, 0.0227, 0.7766], ["O", 0.5484, 0.9555, 0.7754], ["O", 0.5562, 0.6866, 0.7928], ["Tm", 0.7763, 0.7896, 0.7043], ["O", 0.1472, 0.9822, 0.8527], ["O", 0.6317, 0.3058, 0.6438], ["O", 0.3879, 0.4746, 0.8989], ["O", 0.176, 0.9866, 0.7612], ["O", 0.7631, 0.782, 0.9185], ["O", 0.9356, 0.3751, 0.8387], ["Tm", 0.2278, 0.4543, 0.7675], ["B", 0.8723, 0.1659, 0.9334], ["O", 0.6786, 0.7986, 0.9625], ["Tm", 0.6426, 0.8471, 0.8615], ["Tm", 0.3749, 0.8104, 0.9322], ["B", 0.9265, 0.4328, 0.6973], ["O", 0.281, 0.9822, 0.6994], ["O", 0.1543, 0.4357, 0.8158], ["Tm", 0.6274, 0.952, 0.7341], ["Tm", 0.9466, 0.1398, 0.6742], ["B", 0.1683, 0.5119, 0.9527], ["O", 0.6718, 0.562, 0.7875], ["B", 0.535, 0.3723, 0.9487], ["O", 0.4864, 0.9833, 0.6443], ["O", 0.0438, 0.6729, 0.7591], ["O", 0.4766, 0.7872, 0.8285], ["O", 0.5631, 0.6252, 0.8684], ["O", 0.9913, 0.5564, 0.7143]]}, "structure_after_r2scan": {"lattice_angstrom": [[9.567, 5.524, 0.0], [-9.567, 5.524, 0.0], [0.0, 0.0, 46.316]], "sites_fractional": [["Ga", 0.0023, 0.5005, 0.605], ["Ga", 0.1624, 0.8334, 0.6061], ["Ga", 0.9978, 0.0021, 0.6072], ["Ga", 0.1593, 0.3322, 0.6066], ["Ga", 0.3387, 0.6644, 0.6075], ["Ga", 0.3315, 0.1695, 0.608], ["Ga", 0.4969, 0.4974, 0.6055], ["Ga", 0.6647, 0.8345, 0.5991], ["Ga", 0.4961, 0.9989, 0.6074], ["Ga", 0.6606, 0.3269, 0.6057], ["Ga", 0.8371, 0.6671, 0.605], ["Ga", 0.8277, 0.1683, 0.6047], ["N", 0.1724, 0.6703, 0.5932], ["N", 0.3288, 0.9998, 0.593], ["N", 0.1624, 0.1682, 0.5926], ["N", 0.3294, 0.4952, 0.5922], ["N", 0.4971, 0.8315, 0.5914], ["N", 0.4976, 0.334, 0.5917], ["N", 0.6679, 0.6666, 0.5925], ["N", 0.8321, 0.001, 0.5917], ["N", 0.661, 0.1636, 0.5907], ["N", 0.8329, 0.4987, 0.5925], ["N", 0.9972, 0.8355, 0.5916], ["N", 0.9968, 0.3331, 0.5909], ["Ga", 0.1681, 0.6678, 0.5505], ["Ga", 0.3329, 0.0006, 0.5508], ["Ga", 0.1667, 0.1675, 0.5506], ["Ga", 0.332, 0.4987, 0.5501], ["Ga", 0.4977, 0.8336, 0.5493], ["Ga", 0.4991, 0.3325, 0.5501], ["Ga", 0.6669, 0.6651, 0.5493], ["Ga", 0.8353, 0.0019, 0.5492], ["Ga", 0.6655, 0.1661, 0.5496], ["Ga", 0.833, 0.4988, 0.5501], ["Ga", 0.0001, 0.8344, 0.5498], ["Ga", 0.0001, 0.3334, 0.5495], ["N", 0.0, 0.5, 0.5359], ["N", 0.1667, 0.8333, 0.5359], ["N", 0.0, 0.0, 0.5359], ["N", 0.1667, 0.3333, 0.5359], ["N", 0.3333, 0.6667, 0.5359], ["N", 0.3333, 0.1667, 0.5359], ["N", 0.5, 0.5, 0.5359], ["N", 0.6667, 0.8333, 0.5359], ["N", 0.5, 0.0, 0.5359], ["N", 0.6667, 0.3333, 0.5359], ["N", 0.8333, 0.6667, 0.5359], ["N", 0.8333, 0.1667, 0.5359], ["Ga", 0.0, 0.5, 0.4936], ["Ga", 0.1667, 0.8333, 0.4936], ["Ga", 0.0, 0.0, 0.4936], ["Ga", 0.1667, 0.3333, 0.4936], ["Ga", 0.3333, 0.6667, 0.4936], ["Ga", 0.3333, 0.1667, 0.4936], ["Ga", 0.5, 0.5, 0.4936], ["Ga", 0.6667, 0.8333, 0.4936], ["Ga", 0.5, 0.0, 0.4936], ["Ga", 0.6667, 0.3333, 0.4936], ["Ga", 0.8333, 0.6667, 0.4936], ["Ga", 0.8333, 0.1667, 0.4936], ["N", 0.1667, 0.6667, 0.4798], ["N", 0.3333, 1.0, 0.4798], ["N", 0.1667, 0.1667, 0.4798], ["N", 0.3333, 0.5, 0.4798], ["N", 0.5, 0.8333, 0.4798], ["N", 0.5, 0.3333, 0.4798], ["N", 0.6667, 0.6667, 0.4798], ["N", 0.8333, 1.0, 0.4798], ["N", 0.6667, 0.1667, 0.4798], ["N", 0.8333, 0.5, 0.4798], ["N", 0.0, 0.8333, 0.4798], ["N", 1.0, 0.3333, 0.4798], ["Ga", 0.1667, 0.6667, 0.4376], ["Ga", 0.3333, 1.0, 0.4376], ["Ga", 0.1667, 0.1667, 0.4376], ["Ga", 0.3333, 0.5, 0.4376], ["Ga", 0.5, 0.8333, 0.4376], ["Ga", 0.5, 0.3333, 0.4376], ["Ga", 0.6667, 0.6667, 0.4376], ["Ga", 0.8333, 1.0, 0.4376], ["Ga", 0.6667, 0.1667, 0.4376], ["Ga", 0.8333, 0.5, 0.4376], ["Ga", 0.0, 0.8333, 0.4376], ["Ga", 1.0, 0.3333, 0.4376], ["N", 0.0, 0.5, 0.4237], ["N", 0.1667, 0.8333, 0.4237], ["N", 0.0, 0.0, 0.4237], ["N", 0.1667, 0.3333, 0.4237], ["N", 0.3333, 0.6667, 0.4237], ["N", 0.3333, 0.1667, 0.4237], ["N", 0.5, 0.5, 0.4237], ["N", 0.6667, 0.8333, 0.4237], ["N", 0.5, 0.0, 0.4237], ["N", 0.6667, 0.3333, 0.4237], ["N", 0.8333, 0.6667, 0.4237], ["N", 0.8333, 0.1667, 0.4237], ["Ga", 0.0, 0.5, 0.3815], ["Ga", 0.1667, 0.8333, 0.3815], ["Ga", 0.0, 0.0, 0.3815], ["Ga", 0.1667, 0.3333, 0.3815], ["Ga", 0.3333, 0.6667, 0.3815], ["Ga", 0.3333, 0.1667, 0.3815], ["Ga", 0.5, 0.5, 0.3815], ["Ga", 0.6667, 0.8333, 0.3815], ["Ga", 0.5, 0.0, 0.3815], ["Ga", 0.6667, 0.3333, 0.3815], ["Ga", 0.8333, 0.6667, 0.3815], ["Ga", 0.8333, 0.1667, 0.3815], ["N", 0.1667, 0.6667, 0.3677], ["N", 0.3333, 1.0, 0.3677], ["N", 0.1667, 0.1667, 0.3677], ["N", 0.3333, 0.5, 0.3677], ["N", 0.5, 0.8333, 0.3677], ["N", 0.5, 0.3333, 0.3677], ["N", 0.6667, 0.6667, 0.3677], ["N", 0.8333, 1.0, 0.3677], ["N", 0.6667, 0.1667, 0.3677], ["N", 0.8333, 0.5, 0.3677], ["N", 0.0, 0.8333, 0.3677], ["N", 1.0, 0.3333, 0.3677], ["H", 0.3333, 1.0, 0.3456], ["H", 0.1667, 0.1667, 0.3456], ["H", 0.3333, 0.5, 0.3456], ["H", 0.5, 0.8333, 0.3456], ["H", 0.6667, 0.6667, 0.3456], ["H", 0.6667, 0.1667, 0.3456], ["H", 0.8333, 0.5, 0.3456], ["H", 0.0, 0.8333, 0.3456], ["H", 1.0, 0.3333, 0.3456], ["Ga", 0.009, 0.5041, 0.0004], ["Ga", 0.1715, 0.8355, 0.9956], ["Ga", 0.0048, 0.0036, 0.9989], ["Ga", 0.1666, 0.3391, 0.0012], ["Ga", 0.3348, 0.6672, 0.0024], ["Ga", 0.3276, 0.1679, 0.0015], ["Ga", 0.4991, 0.4967, 0.0002], ["Ga", 0.6705, 0.8304, 0.0005], ["Ga", 0.503, 0.0012, 0.9998], ["Ga", 0.6652, 0.3369, 0.0018], ["Ga", 0.8352, 0.6736, 0.9999], ["Ga", 0.8421, 0.1669, 0.0004], ["N", 0.1702, 0.6729, 0.0146], ["N", 0.3346, 0.0019, 0.0126], ["N", 0.1636, 0.1717, 0.0148], ["N", 0.3384, 0.5022, 0.015], ["N", 0.505, 0.8352, 0.0135], ["N", 0.4972, 0.3308, 0.0151], ["N", 0.6657, 0.6614, 0.0144], ["N", 0.8359, 0.9972, 0.014], ["N", 0.6727, 0.1705, 0.0124], ["N", 0.8378, 0.5045, 0.0118], ["N", 0.0055, 0.8356, 0.0129], ["N", 0.0011, 0.3374, 0.0152], ["Ga", 0.1668, 0.6685, 0.0561], ["Ga", 0.3324, 0.9991, 0.0552], ["Ga", 0.1654, 0.1671, 0.0564], ["Ga", 0.3342, 0.5, 0.0565], ["Ga", 0.501, 0.8336, 0.0559], ["Ga", 0.4989, 0.333, 0.0567], ["Ga", 0.6663, 0.6656, 0.0562], ["Ga", 0.8343, 0.9994, 0.0559], ["Ga", 0.6678, 0.1669, 0.0556], ["Ga", 0.8349, 0.5016, 0.0555], ["Ga", 0.0018, 0.8341, 0.0551], ["Ga", 0.0004, 0.3341, 0.0566], ["N", 0.0, 0.5, 0.0699], ["N", 0.1667, 0.8333, 0.0699], ["N", 0.0, 0.0, 0.0699], ["N", 0.1667, 0.3333, 0.0699], ["N", 0.3333, 0.6667, 0.0699], ["N", 0.3333, 0.1667, 0.0699], ["N", 0.5, 0.5, 0.0699], ["N", 0.6667, 0.8333, 0.0699], ["N", 0.5, 0.0, 0.0699], ["N", 0.6667, 0.3333, 0.0699], ["N", 0.8333, 0.6667, 0.0699], ["N", 0.8333, 0.1667, 0.0699], ["Ga", 0.0, 0.5, 0.1122], ["Ga", 0.1667, 0.8333, 0.1122], ["Ga", 0.0, 0.0, 0.1122], ["Ga", 0.1667, 0.3333, 0.1122], ["Ga", 0.3333, 0.6667, 0.1122], ["Ga", 0.3333, 0.1667, 0.1122], ["Ga", 0.5, 0.5, 0.1122], ["Ga", 0.6667, 0.8333, 0.1122], ["Ga", 0.5, 0.0, 0.1122], ["Ga", 0.6667, 0.3333, 0.1122], ["Ga", 0.8333, 0.6667, 0.1122], ["Ga", 0.8333, 0.1667, 0.1122], ["N", 0.1667, 0.6667, 0.126], ["N", 0.3333, 1.0, 0.126], ["N", 0.1667, 0.1667, 0.126], ["N", 0.3333, 0.5, 0.126], ["N", 0.5, 0.8333, 0.126], ["N", 0.5, 0.3333, 0.126], ["N", 0.6667, 0.6667, 0.126], ["N", 0.8333, 1.0, 0.126], ["N", 0.6667, 0.1667, 0.126], ["N", 0.8333, 0.5, 0.126], ["N", 0.0, 0.8333, 0.126], ["N", 1.0, 0.3333, 0.126], ["Ga", 0.1667, 0.6667, 0.1682], ["Ga", 0.3333, 1.0, 0.1682], ["Ga", 0.1667, 0.1667, 0.1682], ["Ga", 0.3333, 0.5, 0.1682], ["Ga", 0.5, 0.8333, 0.1682], ["Ga", 0.5, 0.3333, 0.1682], ["Ga", 0.6667, 0.6667, 0.1682], ["Ga", 0.8333, 1.0, 0.1682], ["Ga", 0.6667, 0.1667, 0.1682], ["Ga", 0.8333, 0.5, 0.1682], ["Ga", 0.0, 0.8333, 0.1682], ["Ga", 1.0, 0.3333, 0.1682], ["N", 0.0, 0.5, 0.182], ["N", 0.1667, 0.8333, 0.182], ["N", 0.0, 0.0, 0.182], ["N", 0.1667, 0.3333, 0.182], ["N", 0.3333, 0.6667, 0.182], ["N", 0.3333, 0.1667, 0.182], ["N", 0.5, 0.5, 0.182], ["N", 0.6667, 0.8333, 0.182], ["N", 0.5, 0.0, 0.182], ["N", 0.6667, 0.3333, 0.182], ["N", 0.8333, 0.6667, 0.182], ["N", 0.8333, 0.1667, 0.182], ["Ga", 0.0, 0.5, 0.2243], ["Ga", 0.1667, 0.8333, 0.2243], ["Ga", 0.0, 0.0, 0.2243], ["Ga", 0.1667, 0.3333, 0.2243], ["Ga", 0.3333, 0.6667, 0.2243], ["Ga", 0.3333, 0.1667, 0.2243], ["Ga", 0.5, 0.5, 0.2243], ["Ga", 0.6667, 0.8333, 0.2243], ["Ga", 0.5, 0.0, 0.2243], ["Ga", 0.6667, 0.3333, 0.2243], ["Ga", 0.8333, 0.6667, 0.2243], ["Ga", 0.8333, 0.1667, 0.2243], ["N", 0.1667, 0.6667, 0.2381], ["N", 0.3333, 1.0, 0.2381], ["N", 0.1667, 0.1667, 0.2381], ["N", 0.3333, 0.5, 0.2381], ["N", 0.5, 0.8333, 0.2381], ["N", 0.5, 0.3333, 0.2381], ["N", 0.6667, 0.6667, 0.2381], ["N", 0.8333, 1.0, 0.2381], ["N", 0.6667, 0.1667, 0.2381], ["N", 0.8333, 0.5, 0.2381], ["N", 0.0, 0.8333, 0.2381], ["N", 1.0, 0.3333, 0.2381], ["H", 0.3333, 1.0, 0.2601], ["H", 0.1667, 0.1667, 0.2601], ["H", 0.3333, 0.5, 0.2601], ["H", 0.5, 0.8333, 0.2601], ["H", 0.6667, 0.6667, 0.2601], ["H", 0.6667, 0.1667, 0.2601], ["H", 0.8333, 0.5, 0.2601], ["H", 0.0, 0.8333, 0.2601], ["H", 1.0, 0.3333, 0.2601], ["O", 0.3896, 0.6486, 0.6446], ["Tm", 0.1112, 0.7935, 0.7301], ["B", 0.3864, 0.9728, 0.716], ["O", 0.9873, 0.0071, 0.6468], ["B", 0.983, 0.754, 0.6597], ["B", 0.1709, 0.0792, 0.9478], ["O", 0.9861, 0.7887, 0.6883], ["O", 0.7999, 0.9259, 0.7524], ["O", 0.4385, 0.0176, 0.9039], ["B", 0.5546, 0.5705, 0.7902], ["Tm", 0.7276, 0.0828, 0.8073], ["O", 0.4442, 0.2601, 0.7794], ["O", 0.5105, 0.9963, 0.9602], ["O", 0.3559, 0.6901, 0.7948], ["O", 0.7145, 0.0861, 0.8589], ["O", 0.0406, 0.6549, 0.8352], ["O", 0.7021, 0.3019, 0.89], ["O", 0.823, 0.1696, 0.6435], ["O", 0.8367, 0.6996, 0.959], ["Tm", 0.0081, 0.0536, 0.8398], ["B", 0.772, 0.771, 0.9474], ["O", 0.1906, 0.3989, 0.9631], ["Tm", 0.2155, 0.9419, 0.8953], ["B", 0.4858, 0.7486, 0.8058], ["O", 0.0172, 0.2249, 0.917], ["O", 0.0124, 0.38, 0.6864], ["O", 0.1214, 0.3425, 0.6468], ["Tm", 0.5953, 0.1714, 0.9316], ["Tm", 0.5365, 0.1208, 0.8605], ["O", 0.0257, 0.2535, 0.8457], ["Tm", 0.6444, 0.3604, 0.8092], ["O", 0.0403, 0.9759, 0.7974], ["O", 0.7665, 0.0567, 0.698], ["O", 0.0458, 0.9984, 0.9603], ["B", 0.0442, 0.378, 0.8342], ["O", 0.9399, 0.8025, 0.7489], ["Tm", 0.8148, 0.803, 0.7856], ["O", 0.781, 0.1572, 0.9242], ["O", 0.491, 0.4587, 0.9602], ["O", 0.2911, 0.1768, 0.9625], ["B", 0.4498, 0.6222, 0.7135], ["O", 0.7919, 0.3749, 0.6912], ["Tm", 0.2436, 0.6853, 0.8348], ["Tm", 0.0336, 0.0816, 0.7513], ["B", 0.8981, 0.8502, 0.8995], ["O", 0.3165, 0.9133, 0.8518], ["O", 0.2411, 0.9493, 0.8068], ["B", 0.9257, 0.5305, 0.8398], ["O", 0.6305, 0.3407, 0.9618], ["O", 0.0526, 0.0731, 0.7067], ["O", 0.7026, 0.587, 0.7087], ["O", 0.5751, 0.7457, 0.7168], ["O", 0.9169, 0.1689, 0.9652], ["O", 0.8062, 0.3098, 0.7881], ["O", 0.3115, 0.6509, 0.9628], ["Tm", 0.6802, 0.4856, 0.6714], ["Tm", 0.1678, 0.0235, 0.6723], ["O", 0.8957, 0.9296, 0.8766], ["B", 0.2413, 0.9592, 0.8369], ["O", 0.9374, 0.4601, 0.9038], ["O", 0.5235, 0.0691, 0.7115], ["O", 0.4909, 0.7493, 0.8976], ["B", 0.1964, 0.5961, 0.8981], ["B", 0.0271, 0.5256, 0.7449], ["O", 0.2111, 0.5623, 0.8713], ["O", 0.354, 0.5685, 0.735], ["O", 0.3114, 0.1729, 0.6461], ["B", 0.4411, 0.5777, 0.659], ["Tm", 0.2665, 0.3371, 0.9268], ["O", 0.1945, 0.7208, 0.905], ["O", 0.5211, 0.5253, 0.6456], ["B", 0.0611, 0.4167, 0.6574], ["O", 0.9965, 0.8118, 0.9026], ["B", 0.1544, 0.9714, 0.7877], ["O", 0.3557, 0.885, 0.7397], ["B", 0.9085, 0.2975, 0.7746], ["B", 0.3633, 0.3202, 0.7774], ["O", 0.2006, 0.5174, 0.9211], ["B", 0.8052, 0.4347, 0.9001], ["Tm", 0.8927, 0.2599, 0.8838], ["O", 0.4208, 0.5508, 0.6877], ["O", 0.1823, 0.825, 0.9555], ["Tm", 0.9921, 0.653, 0.9327], ["O", 0.4193, 0.4626, 0.7881], ["O", 0.9298, 0.1879, 0.7802], ["O", 0.7914, 0.5017, 0.841], ["O", 0.8053, 0.9349, 0.8222], ["O", 0.1092, 0.8251, 0.6453], ["O", 0.7735, 0.533, 0.9081], ["O", 0.5151, 0.2986, 0.8487], ["B", 0.4911, 0.6298, 0.8887], ["O", 0.1919, 0.0983, 0.918], ["O", 0.4964, 0.321, 0.9212], ["Tm", 0.6512, 0.1462, 0.67], ["O", 0.0007, 0.3925, 0.7536], ["O", 0.8554, 0.6624, 0.6465], ["O", 0.0521, 0.52, 0.9608], ["O", 0.2302, 0.2727, 0.7683], ["O", 0.5589, 0.1327, 0.8147], ["O", 0.0339, 0.5081, 0.6442], ["Tm", 0.5883, 0.4531, 0.8808], ["Tm", 0.4313, 0.0468, 0.7751], ["O", 0.5929, 0.9991, 0.773], ["O", 0.579, 0.7063, 0.7948], ["Tm", 0.8055, 0.7931, 0.7133], ["O", 0.1767, 0.0151, 0.852], ["O", 0.6405, 0.3105, 0.6444], ["O", 0.4196, 0.4954, 0.8988], ["O", 0.1985, 0.9964, 0.7603], ["O", 0.7868, 0.8059, 0.9181], ["O", 0.9405, 0.4066, 0.8443], ["Tm", 0.2361, 0.4926, 0.7713], ["B", 0.9075, 0.1815, 0.9365], ["O", 0.6896, 0.808, 0.9619], ["Tm", 0.6748, 0.8698, 0.8639], ["Tm", 0.39, 0.8202, 0.9326], ["B", 0.9248, 0.4298, 0.6974], ["O", 0.2734, 0.959, 0.7016], ["O", 0.1425, 0.4626, 0.8155], ["Tm", 0.6221, 0.9456, 0.7311], ["Tm", 0.9534, 0.1466, 0.6743], ["B", 0.1831, 0.5212, 0.9528], ["O", 0.6706, 0.5611, 0.7891], ["B", 0.5396, 0.3788, 0.948], ["O", 0.5012, 0.9874, 0.6454], ["O", 0.1039, 0.6362, 0.7613], ["O", 0.5201, 0.8322, 0.8294], ["O", 0.5887, 0.646, 0.8672], ["O", 0.9936, 0.5442, 0.7171]]}, "definitions": "The barrier for holes is the channel's valence edge less the insulator's, and that for electrons is the insulator's conduction edge less the channel's. By our own rule, the glass's valence edge passes over one filled level for every 20 anions, which in oxides usually puts it 0.2 to 0.7 eV under the highest, and with nitrogen can put it further. Its conduction edge passes over up to as many empty levels that are spread over fewer than ten atoms.", "run_times": ["r²SCAN and HSE06 on the channel's crystal in our DFT code (4 atoms): 11 s on 16 vCPUs (Intel Xeon).", "melt, quench and vibrations of the glass with PET-MAD, 6 runs (110 atoms): 1,447 to 2,064 s each on 4 vCPUs (AMD EPYC, Intel Xeon).", "r²SCAN relaxation of the glass in our DFT code, 6 runs (110 atoms): 179 to 534 s each on 16 vCPUs (AMD EPYC).", "levels of the glass in our DFT code, once with HSE06 and twice with dielectric-dependent PBE0, 6 runs (110 atoms): 210 to 608 s each on 16 vCPUs (AMD EPYC, Intel Xeon).", "melt and quench of the insulator on the channel with PET-MAD, 10 runs (297 atoms): 772 to 1,518 s each on 16 vCPUs (AMD EPYC, Intel Xeon).", "r²SCAN relaxation of the stack in our DFT code, 10 runs (387 atoms): 386 to 984 s each on 16 vCPUs (AMD EPYC, Intel Xeon)."]}